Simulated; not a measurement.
{"formula": "Tl2NiTiO6", "space_group": "C2/m", "property": "band gap", "method": {"name": "HSE06, without phonons or spin–orbit coupling, but for the values that name the coupling", "program": "dft", "known_error": "In our tests on 44 magnetic insulators of 3d metals, HSE06 missed the measured gap, mostly an edge of absorption, by 0.7 eV on average, and was usually too wide."}, "notes": ["Whether the gap is direct is judged in the zone of the magnetic cell, which is twice as large as the crystal's primitive cell and folds its bands.", "That is with the moments along c, and is only an estimate, since a magnet's band edges may be other states in the two methods.", "The remaining notes are on the crystal's structure and ground state.", "r²SCAN+U can choose the wrong magnetic order, or give one to a crystal that really has none."], "structure": {"cell": {"a": 9.496, "b": 5.526, "c": 5.32, "beta": 124.05}, "sites": [["Tl", "4i", 0.2474, 0, 0.7214], ["Ni", "2a", 0, 0, 0], ["Ti", "2d", 0, 0.5, 0.5], ["O", "4i", 0.2616, 0, 0.13], ["O", "8j", 0.0696, 0.2528, 0.326]], "relaxed_in": "r²SCAN+U (U = 2.4 eV on Ni and 1.4 eV on Ti)", "starting_structure": "a calculated one from the Alexandria database"}, "values": {"band_gap_eV": 1.68, "gap_type": "indirect", "least_direct_gap_eV": 1.81, "band_gap_with_spin_orbit_eV": 1.69, "sizes_of_the_largest_moments_within_atomic_spheres_μB": {"Ni": 1.71}}, "ground_state": {"method": "r²SCAN+U", "program": "dft", "energy_above_hull_meV_per_atom": 64, "band_gap_eV": 0.83, "band_gap_with_spin_orbit_eV": 0.85, "magnetic_order": "antiferromagnetic"}, "notes_on_the_results": {"notes": ["The gap with spin–orbit coupling is HSE06's, plus the 0.01 eV that the coupling adds to the gap in r²SCAN+U on this structure.", "The remaining notes are on the crystal's structure and ground state.", "The crystal's relaxation began in space group C2 with 10 atoms in the primitive cell, and ended within 0.03 Å of the higher symmetry of space group C2/m."]}, "run_times": {"this_property": ["HSE06 single point (20 atoms, 32 k-points, spin-polarised): 58 s on 16 vCPUs (AMD EPYC)."]}}